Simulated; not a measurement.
{"material": "amorphous SiO₂/largely crystalline HfO₂ with an oxide layer of 50% Ag and 50% Mg", "family": "dipole layers between amorphous silica and largely crystalline hafnia", "design": {"dopant": "Mg", "codopant": "Ag", "share": 50}, "added_cations_1e14_per_cm2": {"Ag": 3.63, "Mg": 3.63}, "method": "Learned potentials made this structure. NEP89 quenched the two films, and PET-MAD relaxed them, and then, with every mass set to 25 u, melted the middle of the stack at 5000 K, held it at 3200 K for 4.5 ps, cooled it to 1400 K in 9 ps and then to 100 K, and relaxed it. r²SCAN at 500 eV (PAW, Γ point, dipole correction) then relaxed it for up to 12 steps, towards 0.12 eV/Å. Atoms tagged 0 stayed where the potentials put them, and those tagged 2 moved as one body. The undoped stacks' and crystalline oxides' values were calculated beforehand in the DFT code, with the same PAW files. A threshold shift is the vacuum step of a blank, which is the same stack with a layer of HfO₂, less this stack's.", "check_against_measurements": "This method missed its check: for six elements, differences between mean shifts were 0.32 V off, where 0.25 was allowed and predicting no change gives 0.44. That supports a large change's direction, and not its size. The other quantities are unchecked. No measured shift was compared for Ag.", "limits": "There is no silicon channel, gate metal or fixed charge, and the layer was put at the interface by hand. The potentials have no explicit long-range electrostatics. PET-MAD's energies favour large dipoles more than r²SCAN's do, so it probably exaggerates differences between layers. The slab's free faces can set its gap. The melt's height is fixed by an assumed volume for each oxide, which the added thickness mostly repeats.", "note": "This is one small glass. Its step scatters from glass to glass by 0.6 to 1.2 V, depending on the layer, so only the mean of many is a prediction. A state's shares are as the DFT code divides it among the atoms, and another division would give other shares.", "zero_of_the_shifts": "The blank only adds HfO₂ to HfO₂, which should shift nothing, yet its vacuum step lies 0.26 ± 0.05 V from that of the stack with no layer, for an unknown cause. So the zero of these shifts is unsure by about that much, and those from the blank were mostly more negative than the measured ones.", "threshold_shift_of_all_cells_V": {"mean": -0.776, "standard_error": 0.081, "cells": 123, "mean_from_the_stack_with_no_layer": -0.506}, "r2SCAN": {"vacuum_step_hafnia_less_silica_eV": 0.647, "slab_gap_eV": 2.768, "highest_filled_state_shares": {"O": 0.4, "Si": 0.02, "Hf": 0.0, "Mg": 0.0, "Ag": 0.58}, "lowest_empty_state_shares": {"O": 0.47, "Si": 0.1, "Hf": 0.0, "Mg": 0.06, "Ag": 0.37}, "threshold_shift_V": -1.101, "largest_force_left_eV_per_angstrom": 0.089, "dopants": {"Ag": {"effective_coordination_number": 2.69, "oxygen_bond_angstrom": 2.275, "share_of_its_oxygens_on_Si": 0.9, "share_of_its_oxygens_on_Hf": 0.3}, "Mg": {"effective_coordination_number": 4.03, "oxygen_bond_angstrom": 2.011, "share_of_its_oxygens_on_Si": 0.64, "share_of_its_oxygens_on_Hf": 0.5}}, "Si_O_Si_bridges": 40, "oxygens_on_one_Si": 16, "O_O_bonds": 0}, "structure_from_the_learned_potentials": {"cell_angstrom": [10.5, 10.5, 28.0], "elements": "O O Si Si Si O O O Si O O Si O O Si O Si O Si Si O O O O O Si O Si O O O O Si O Si Si O O Si O O O O Si O O O O O O Si O O Si O O O O O O Si O Si O Si Si O O O Si Si O O O O O O O Hf O O Hf O Hf O Hf Hf O Hf O Hf Hf O O Hf O O O Hf O O O O O O Hf O O Hf O O Hf O O Hf O Hf O Hf O Hf Hf Hf O Hf O Hf O O O Hf O O O O O O O O O Hf O O Hf Mg Ag Ag Mg Ag Mg O Mg O O O Ag O O", "tags": "11100011100110011011101000011110000000100010011110101111001111101011100022111121112122111221121122212221122111211111211112212211121212112211111211111111111111", "positions_angstrom": [[5.74, 9.426, 10.702], [6.87, 8.582, 13.481], [1.402, 6.687, 10.98], [5.177, 0.056, 6.773], [10.236, 8.836, 7.159], [8.065, 0.122, 8.472], [5.91, 3.414, 14.178], [0.279, 10.321, 12.132], [7.606, 7.142, 13.55], [1.141, 4.42, 7.552], [4.697, 5.555, 5.592], [9.656, 0.314, 11.086], [7.35, 1.955, 15.99], [2.021, 5.082, 5.188], [1.091, 3.98, 5.986], [1.811, 8.187, 11.444], [5.429, 4.961, 14.428], [6.965, 6.523, 6.736], [8.584, 9.282, 9.182], [4.832, 5.783, 9.091], [1.266, 6.44, 9.366], [5.476, 10.496, 8.336], [8.612, 6.533, 9.31], [4.266, 1.364, 6.374], [8.49, 2.088, 6.743], [3.159, 6.142, 5.718], [2.283, 10.496, 5.402], [5.749, 8.932, 9.208], [2.531, 5.685, 11.586], [10.455, 0.992, 9.827], [4.97, 7.442, 8.858], [9.384, 10.019, 6.363], [2.674, 8.983, 5.916], [4.204, 9.258, 6.494], [2.622, 1.268, 6.386], [8.585, 3.684, 6.399], [8.774, 4.814, 7.58], [2.877, 6.382, 7.305], [1.585, 1.204, 9.495], [6.706, 0.15, 6.167], [2.934, 7.616, 5.034], [1.292, 8.655, 6.748], [8.991, 7.118, 14.485], [8.154, 0.487, 6.894], [1.854, 2.555, 5.808], [7.917, 6.711, 11.994], [3.386, 4.968, 9.163], [6.658, 5.997, 14.232], [8.684, 4.389, 15.796], [9.471, 7.399, 6.966], [6.862, 2.122, 14.42], [7.084, 4.106, 5.809], [8.727, 4.433, 10.941], [1.754, 2.767, 15.475], [7.269, 8.418, 8.73], [2.613, 10.116, 13.145], [10.009, 3.853, 5.553], [5.543, 4.683, 7.956], [2.313, 0.065, 10.449], [10.38, 6.399, 11.459], [8.871, 6.042, 10.863], [5.184, 5.616, 10.674], [1.797, 9.78, 11.796], [2.164, 1.002, 7.946], [4.023, 4.924, 11.65], [2.068, 5.464, 8.369], [8.763, 9.42, 10.777], [1.922, 2.693, 9.896], [8.372, 2.517, 13.881], [8.352, 6.4, 7.598], [6.032, 5.204, 6.482], [10.206, 9.215, 8.739], [9.366, 3.339, 21.321], [1.86, 10.2, 20.702], [10.33, 1.698, 19.525], [7.816, 0.872, 19.061], [7.498, 9.195, 16.159], [5.258, 0.675, 16.483], [3.303, 8.6, 21.151], [10.014, 3.24, 17.485], [4.885, 5.56, 19.875], [9.449, 8.212, 16.274], [9.945, 8.684, 22.966], [5.843, 3.585, 19.967], [1.891, 1.605, 22.627], [3.072, 1.564, 20.964], [7.102, 0.316, 17.25], [2.891, 8.279, 19.185], [4.086, 5.441, 17.729], [4.12, 3.382, 21.117], [8.678, 1.421, 21.117], [9.81, 10.377, 18.787], [0.093, 8.602, 18.092], [6.802, 4.756, 21.862], [5.931, 0.061, 20.226], [3.88, 8.994, 15.333], [9.757, 7.034, 21.08], [7.204, 7.747, 22.892], [5.928, 6.62, 21.941], [5.688, 9.512, 18.38], [9.871, 10.175, 20.826], [1.496, 3.556, 20.828], [1.972, 8.652, 22.781], [6.751, 2.132, 21.002], [4.393, 5.364, 13.202], [0.618, 6.926, 22.541], [1.714, 6.815, 20.842], [2.501, 1.915, 19.052], [8.882, 5.053, 17.694], [2.419, 5.094, 18.963], [1.884, 5.031, 22.85], [3.877, 1.828, 17.469], [10.305, 5.255, 19.193], [0.762, 3.85, 14.804], [2.076, 10.261, 15.18], [4.963, 1.532, 19.236], [8.711, 5.243, 21.082], [4.91, 3.609, 17.988], [0.999, 3.282, 18.85], [10.435, 6.375, 16.763], [1.212, 6.894, 18.602], [3.015, 5.176, 21.142], [0.503, 3.388, 22.522], [8.197, 8.964, 19.275], [8.374, 8.543, 21.487], [9.887, 1.423, 22.809], [3.812, 8.699, 17.422], [7.651, 4.444, 19.214], [2.634, 6.965, 17.12], [7.371, 10.337, 21.485], [6.724, 7.687, 18.779], [9.907, 5.214, 22.862], [6.288, 0.776, 13.72], [5.388, 8.391, 20.704], [7.404, 6.846, 20.48], [0.541, 9.065, 15.356], [3.933, 6.767, 22.202], [4.299, 0.024, 21.389], [2.21, 3.245, 16.983], [8.03, 6.888, 17.494], [9.395, 2.418, 15.787], [2.718, 10.465, 17.126], [5.18, 7.131, 17.573], [0.679, 10.273, 22.415], [6.955, 10.055, 12.085], [3.802, 1.73, 12.862], [0.115, 3.674, 10.25], [10.139, 5.464, 15.008], [3.615, 7.321, 13.994], [5.821, 9.624, 14.859], [3.104, 1.923, 15.092], [8.381, 2.978, 12.047], [8.404, 1.16, 11.588], [0.725, 1.444, 15.415], [4.188, 3.359, 11.512], [4.361, 2.077, 9.68], [9.262, 0.489, 16.923], [4.582, 5.128, 15.764]]}, "structure_after_r2SCAN": {"cell_angstrom": [10.5, 10.5, 28.0], "elements": "O O Si Si Si O O O Si O O Si O O Si O Si O Si Si O O O O O Si O Si O O O O Si O Si Si O O Si O O O O Si O O O O O O Si O O Si O O O O O O Si O Si O Si Si O O O Si Si O O O O O O O Hf O O Hf O Hf O Hf Hf O Hf O Hf Hf O O Hf O O O Hf O O O O O O Hf O O Hf O O Hf O O Hf O Hf O Hf O Hf Hf Hf O Hf O Hf O O O Hf O O O O O O O O O Hf O O Hf Mg Ag Ag Mg Ag Mg O Mg O O O Ag O O", "tags": "11100011100110011011101000011110000000100010011110101111001111101011100022111121112122111221121122212221122111211111211112212211121212112211111211111111111111", "positions_angstrom": [[5.726, 9.474, 10.681], [6.934, 8.652, 13.396], [1.457, 6.686, 10.979], [5.177, 0.056, 6.773], [10.236, 8.836, 7.159], [8.065, 0.122, 8.472], [6.041, 3.493, 14.061], [0.314, 10.32, 12.067], [7.679, 7.222, 13.474], [1.141, 4.42, 7.552], [4.697, 5.555, 5.592], [9.684, 0.341, 11.04], [7.462, 2.066, 15.907], [2.021, 5.082, 5.188], [1.091, 3.98, 5.986], [1.875, 8.174, 11.457], [5.531, 5.022, 14.34], [6.965, 6.523, 6.736], [8.581, 9.275, 9.181], [4.825, 5.78, 9.074], [1.293, 6.465, 9.36], [5.476, 10.496, 8.336], [8.656, 6.56, 9.287], [4.266, 1.364, 6.374], [8.49, 2.088, 6.743], [3.159, 6.142, 5.718], [2.283, 10.496, 5.402], [5.743, 8.919, 9.207], [2.562, 5.641, 11.548], [10.49, 1.012, 9.782], [4.954, 7.448, 8.838], [9.384, 10.019, 6.363], [2.674, 8.983, 5.916], [4.204, 9.258, 6.494], [2.622, 1.268, 6.386], [8.585, 3.684, 6.399], [8.774, 4.814, 7.58], [2.877, 6.382, 7.305], [1.621, 1.196, 9.491], [6.706, 0.15, 6.167], [2.934, 7.616, 5.034], [1.292, 8.655, 6.748], [9.076, 7.226, 14.367], [8.154, 0.487, 6.894], [1.854, 2.555, 5.808], [7.956, 6.749, 11.92], [3.386, 4.96, 9.147], [6.733, 6.082, 14.153], [8.823, 4.484, 15.63], [9.471, 7.399, 6.966], [6.97, 2.194, 14.347], [7.084, 4.106, 5.809], [8.84, 4.457, 10.896], [1.904, 2.909, 15.311], [7.262, 8.415, 8.736], [2.682, 10.198, 13.048], [10.009, 3.853, 5.553], [5.543, 4.683, 7.956], [2.337, -0.003, 10.369], [10.432, 6.424, 11.456], [8.936, 6.068, 10.835], [5.207, 5.629, 10.64], [1.836, 9.776, 11.751], [2.164, 1.002, 7.946], [4.072, 4.908, 11.62], [2.068, 5.464, 8.369], [8.769, 9.446, 10.766], [2.031, 2.643, 9.97], [8.478, 2.552, 13.774], [8.352, 6.4, 7.598], [6.032, 5.204, 6.482], [10.206, 9.215, 8.739], [9.487, 3.469, 21.17], [1.981, 10.33, 20.551], [10.498, 1.82, 19.366], [7.981, 1.018, 18.93], [7.614, 9.3, 16.044], [5.383, 0.759, 16.333], [3.424, 8.73, 20.999], [10.144, 3.354, 17.335], [5.022, 5.709, 19.722], [9.557, 8.306, 16.163], [10.066, 8.813, 22.814], [5.974, 3.702, 19.833], [2.012, 1.735, 22.476], [3.193, 1.693, 20.813], [7.229, 0.412, 17.15], [3.015, 8.399, 19.04], [4.219, 5.581, 17.633], [4.241, 3.512, 20.965], [8.798, 1.55, 20.965], [9.957, 10.506, 18.645], [0.214, 8.708, 17.964], [6.922, 4.886, 21.71], [6.05, 0.191, 20.092], [3.973, 9.104, 15.221], [9.878, 7.163, 20.928], [7.324, 7.876, 22.741], [6.049, 6.75, 21.789], [5.803, 9.632, 18.247], [9.992, 10.305, 20.674], [1.616, 3.685, 20.676], [2.093, 8.781, 22.629], [6.866, 2.25, 20.863], [4.45, 5.383, 13.146], [0.738, 7.056, 22.389], [1.835, 6.945, 20.691], [2.659, 2.067, 18.899], [9.008, 5.155, 17.541], [2.546, 5.226, 18.826], [2.004, 5.16, 22.699], [4.012, 1.971, 17.315], [10.423, 5.376, 19.041], [0.961, 4.004, 14.602], [2.182, 10.379, 15.088], [5.126, 1.649, 19.055], [8.831, 5.373, 20.93], [5.028, 3.744, 17.864], [1.133, 3.41, 18.698], [10.567, 6.484, 16.607], [1.332, 7.009, 18.447], [3.135, 5.306, 20.99], [0.624, 3.518, 22.37], [8.312, 9.113, 19.071], [8.494, 8.673, 21.336], [10.008, 1.553, 22.657], [3.947, 8.842, 17.312], [7.766, 4.565, 19.053], [2.768, 7.092, 16.974], [7.491, 10.466, 21.333], [6.853, 7.81, 18.626], [10.028, 5.344, 22.71], [6.383, 0.863, 13.622], [5.508, 8.521, 20.552], [7.526, 6.983, 20.326], [0.669, 9.174, 15.242], [4.053, 6.896, 22.051], [4.419, 0.154, 21.237], [2.329, 3.37, 16.833], [8.171, 6.995, 17.356], [9.52, 2.503, 15.667], [2.832, 10.594, 17.012], [5.317, 7.267, 17.412], [0.8, 10.403, 22.263], [6.997, 10.104, 12.034], [3.969, 1.649, 12.76], [0.294, 3.683, 10.432], [10.27, 5.567, 14.852], [3.677, 7.266, 14.136], [5.919, 9.719, 14.788], [3.257, 2.051, 14.97], [8.303, 3.023, 11.953], [8.43, 1.206, 11.493], [0.864, 1.587, 15.258], [4.306, 3.351, 11.47], [4.531, 1.711, 9.956], [9.391, 0.596, 16.772], [4.693, 5.198, 15.673]]}, "run_times": ["melt and quench of 2 cells with the learned potential PET-MAD, 64 runs (158 atoms): 2,712 to 5,168 s each on 4 vCPUs (AMD EPYC, Intel Xeon).", "r²SCAN relaxation, 124 runs (158 atoms): 103 to 993 s each on 16 vCPUs (AMD EPYC, Intel Xeon).", "HSE06 single point, 3 runs (158 atoms): 887 to 1,082 s each on 16 vCPUs (Intel Xeon)."]}